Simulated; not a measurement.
{"formula": "SrCa4Se5", "space_group": "C2/m", "property": "electronic permittivity and Born charges", "method": {"name": "HSE06 perturbation theory, with the ions held, on the structure from r²SCAN+rVV10", "program": "dft", "known_error": "In our tests of HSE06 on 19 crystals without moments, the electronic permittivity was typically 2% from the measured one, and at worst 35% too low."}, "notes": ["The indices and the reflectance, at normal incidence, hold well below the gap and above the vibrations, and the polarisability is by Clausius and Mossotti's relation. A single permittivity is a mean over directions, and the single index and the reflectance follow from the mean electronic permittivity. The principal indices are listed lowest first, and the birefringence is their spread.", "Tensors have x along a and y in the plane of a and b, and a Born tensor is that of the atom at its site's listed position, with a row for each direction of the field. An element's sites are numbered in the structure's order.", "The structure's stability wasn't tested in HSE06.", "The remaining notes are on the crystal's structure and ground state.", "The gap in r²SCAN+rVV10 is typically 20 to 30% too narrow, by our tests."], "caution": "Some of these results are doubtful; see the notes after them.", "values": {"electronic_permittivity": 4.9, "refractive_index": 2.21, "principal_refractive_indices": [2.212, 2.212, 2.215], "birefringence": 0.004, "reflectance_below_the_gap": 0.143, "electronic_polarisability_Å3_per_formula_unit": 36.0, "electronic_permittivity_tensor": [[4.9, 0, -0.01], [0, 4.89, 0], [-0.01, 0, 4.9]], "born_charges_e": [{"site": "Sr", "mean": 2.35, "tensor": [[2.4, 0, -0.02], [0, 2.28, 0], [-0.04, 0, 2.37]]}, {"site": "Ca1", "mean": 2.31, "tensor": [[2.26, 0, -0.02], [0, 2.34, 0], [-0.02, 0, 2.34]]}, {"site": "Ca2", "mean": 2.32, "tensor": [[2.35, 0, 0.03], [0, 2.32, 0], [0.03, 0, 2.28]]}, {"site": "Se1", "mean": -2.32, "tensor": [[-2.31, 0, 0], [0, -2.33, 0], [-0.02, 0, -2.3]]}, {"site": "Se2", "mean": -2.32, "tensor": [[-2.33, 0, 0], [0, -2.34, 0], [0, 0, -2.3]]}, {"site": "Se3", "mean": -2.32, "tensor": [[-2.32, 0, 0], [0, -2.3, 0], [0.01, 0, -2.35]]}]}, "structure": {"cell": {"a": 14.016, "b": 4.225, "c": 10.356, "beta": 119.49}, "sites": [["Sr", "2a", 0, 0, 0], ["Ca", "4i", 0.2005, 0, 0.7968], ["Ca", "4i", 0.4012, 0, 0.5994], ["Se", "2c", 0, 0, 0.5], ["Se", "4i", 0.203, 0, 0.3069], ["Se", "4i", 0.3953, 0, 0.1047]], "relaxed_in": "r²SCAN+rVV10", "starting_structure": "a calculated one from the Alexandria database"}, "ground_state": {"method": "r²SCAN+rVV10", "program": "dft", "energy_above_hull_meV_per_atom": 9, "magnetic_order": "none"}, "notes_on_the_results": {"notes": ["Those differ slightly, which adds to the error of any difference between the runs, and can by itself fail a check.", "The field's k-mesh was a little too coarse. So HSE06's response is corrected by two thirds of the change that r²SCAN shows from that mesh to a converged one, since HSE06's electronic permittivity changed by about that share in our tests. Uncorrected, the mean electronic permittivity is 4.75."]}, "run_times": {"this_property": ["HSE06 single point (10 atoms, 10 k-points): 11 s on 16 vCPUs (AMD EPYC).", "HSE06 DFPT permittivity and Born charges with their ground state (10 atoms, 10 k-points): 7.5 min on 16 vCPUs (AMD EPYC).", "r²SCAN DFPT permittivity and Born charges with their ground state (10 atoms, 10 k-points): 63 s on 4 vCPUs (AMD EPYC).", "r²SCAN DFPT permittivity and Born charges with their ground state (10 atoms, 36 k-points, further k-points of its own for the field's response): 21 s on 16 vCPUs (AMD EPYC).", "Together these used 2.2 vCPU-hours."]}}